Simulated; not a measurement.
{"formula": "V6CoGa", "space_group": "Pm-3", "property": "optical response and colour of a metal", "method": {"name": "r²SCAN", "program": "dft", "known_error": "In our tests on 21 metals, its reflectance near 633 nm missed the measured one by 4 percentage points in the median, but by 19 to 28 in copper, TiN and AuAl₂, and in an earlier test by 38 in VN."}, "notes": ["The spectrum is that of independent particles, without local fields or spin–orbit coupling. The free electrons' damping isn't calculated, but taken as 0.1 eV. The transitions between bands are smeared by 0.1 eV, and their lifetimes, which would smooth peaks and dips, are left out.", "A reflectance is a flat surface's at normal incidence, and the colour is that of its mirror reflection in daylight. They and ε are means over polarisations. The film is free-standing and has that mean ε, and the sunlight is AM1.5G. The sphere is far smaller than the wavelength, and a value for a range is a mean over photon energy.", "The lowest plasmon is taken as the first energy at which ε₁ rises through zero with an ε₂ under 2, or under 5 if that zero is sharp. The strongest peak of energy loss can lie far higher. Over 8 eV ε₁ often grazes zero, so the plasmon can be many eV wide, and another zero could have counted. Its energy hasn't been tested against measurement.", "The remaining notes are on the crystal's structure and ground state.", "r²SCAN puts the magnetic metals Cr, Fe and Co too low in energy beside many of their compounds, so one that has been made can seem unstable, most of all where that element is among its competing phases."], "structure": {"cell": {"a": 4.681}, "sites": [["V", "6f", 0.2428, 0, 0.5], ["Co", "1a", 0, 0, 0], ["Ga", "1b", 0.5, 0.5, 0.5]], "relaxed_in": "r²SCAN", "starting_structure": "a calculated one from the Open Quantum Materials Database"}, "values": {"unscreened_plasma_energy_of_free_electrons_eV": 3.12, "lowest_plasmon_eV": 20.16, "interband_onset_eV": null, "reflectance_percent": {"450 nm": 62, "550 nm": 66, "633 nm": 67, "650 nm": 68}, "permittivity_at_633_nm": {"ε1": -10, "ε2": 32}, "interband_ε2": {"0.5 eV": 88, "0.75 eV": 62, "1 eV": 77, "1.25 eV": 64, "1.5 eV": 46, "2 eV": 32, "3 eV": 17, "5 eV": 11}, "plasmonic_quality_−ε1/ε2_at_633_nm": 0.32, "colour_CIELAB": {"L*": 85, "a*": 0, "b*": 3, "C*": 3}, "sunlight_absorbed_by_an_opaque_piece_percent": 32, "daylight_through_a_10_nm_film_percent": 14, "absorption_of_a_small_sphere_in_water_um2_per_um3": {"400 to 700 nm": 11, "700 to 1350 nm": 2.7}, "mean_interband_ε2_from_800_to_2500_nm": 65}, "ground_state": {"method": "r²SCAN", "program": "dft", "energy_above_hull_meV_per_atom": 37, "magnetic_order": "none"}, "notes_on_the_results": {"notes": ["The mean ε₁ first rises through zero at 0.63 eV, but with an ε₂ of 62 that is too damped to count as a plasmon. The lowest zero that is sharp, or has little loss, is the plasmon at 20.16 eV.", "Up to 8 eV, the mean ε₂ of the transitions between bands has a local peak of 5.5 at 7.2 eV. It is already over 1 at 0.3 eV, the lowest energy that is looked at, so no onset is given. A clear window, in which it stays under 1 just above the plasmon, is looked for only where the plasmon lies under 5 eV.", "The absorption of a small sphere of it in water has no strong, clear peak between 0.5 and 5 eV, but rises to 45 μm² per μm³ by 5 eV. The sphere's plasmon needs ε₁ near −3.5 and a small ε₂."]}, "run_times": {"this_property": ["r²SCAN single point with independent-particle optics (8 atoms, 9×9×9 k-mesh, 68 empty bands, k·p interpolation between the k-points): 6.8 min on 4 vCPUs (AMD EPYC)."]}}